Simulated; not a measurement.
{"formula": "Ta2SiC", "space_group": "P6_3/mmc", "property": "Bader charges", "method": {"name": "r²SCAN, with Bader's analysis of the density", "program": "our DFT code", "known_error": "In our tests on over 100 crystals, our DFT code's and VASP's mean charges of an element differed by 0.01 e in the median, and by about 0.3 e at most, in perchlorates, where our DFT code's match a calculation with all the electrons."}, "notes": ["A Bader charge is not an oxidation state: in a salt it's usually smaller, and in an alloy it also counts how the atoms share the space.", "Our own script averages the atoms' charges, and gives any maximum of the density on a bond between two like atoms of a non-metal or metalloid to those atoms.", "Electrons between the atoms, as in an electride, count as an atom's unless the density has a maximum there.", "The values leave out spin–orbit coupling."], "structure": {"cell": {"a": 3.217, "c": 12.246}, "sites": [["Ta", "4f", "1/3", "2/3", 0.5971], ["Si", "2c", "1/3", "2/3", 0.25], ["C", "2a", 0, 0, 0]], "relaxed_in": "r²SCAN", "starting_structure": "a calculated one from the Open Quantum Materials Database"}, "values": {"mean_charges_e": {"Ta": 1.47, "Si": -0.96, "C": -1.97}, "mean_basin_volumes_Å3": {"Ta": 12.8, "Si": 18.0, "C": 11.3}}, "ground_state": {"method": "r²SCAN", "program": "our DFT code", "energy_above_hull_meV_per_atom": 68, "magnetic_order": "none"}, "run_times": {"this_property": ["Our DFT code, r²SCAN single point with Bader charges (8 atoms, 900 k-points): 20 s on 4 vCPUs (AMD EPYC)."]}}